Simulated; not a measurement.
{"formula": "La2AsBr2", "space_group": "P-3m1", "property": "relaxed structure and formation energy", "method": {"name": "r²SCAN+rVV10", "program": "dft", "known_error": "On layered crystals in our tests, it missed measured formation enthalpies by 0.08 eV per atom and volumes by 1.9% on average. Its competing phases and elements may have used any of our builds. Put on one zero, their energies agreed within 0.13 meV per atom in nine of ten, but about one magnetic run in fifty ended in another state."}, "notes": ["The hull is built from a list of measured and predicted phases of these elements, in the same method. Most of those were relaxed by a learned potential and then loosely by DFT, which in a few left the potential's cell as it was.", "The states at the Fermi level are averaged over about 0.1 eV.", "Our list of phases has no other structure of this formula, so none was compared."], "values": {"formation_energy_eV_per_atom": -2.051, "energy_above_hull_meV_per_atom": 0, "cohesive_energy_eV_per_atom": 4.95, "band_gap_eV": 0.0, "states_at_fermi_level_per_eV_per_atom": 0.34, "unenhanced_sommerfeld_coefficient_mJ_per_K2_per_mol_of_atoms": 0.79, "density_g_per_cm3": 5.26, "volume_Å3_per_atom": 32.35, "magnetic_order": "none", "dimensions_of_bonding": 2, "is_polar": false, "nearest_neighbours_Å": {"La–As": 3.01, "La–Br": 3.09}, "neighbours": {"La": "3 As at 3.01 Å and 3 Br at 3.09 Å [LaAs₃Br₃ octahedron]", "As": "6 La at 3.01 Å", "Br": "3 La at 3.09 Å"}, "lowest_mixture_of_other_formulas": [{"formula": "La6As3Br5", "space_group": "C2/m", "share_of_atoms": 0.6, "formation_energy_eV_per_atom": -1.984, "structure_is_by_analogy": true}, {"formula": "LaBr3", "space_group": "P6_3/m", "share_of_atoms": 0.229, "formation_energy_eV_per_atom": -2.301, "structure_is_from": "the Materials Project"}, {"formula": "La6As5Br", "space_group": "C2/m", "share_of_atoms": 0.171, "formation_energy_eV_per_atom": -1.872, "structure_is_from": "Alexandria"}], "energy_above_that_mixture_meV_per_atom": -13}, "structure": {"cell": {"a": 4.317, "c": 10.024}, "sites": [["La", "2d", "1/3", "2/3", 0.1683], ["As", "1a", 0, 0, 0], ["Br", "2d", "1/3", "2/3", 0.6496]], "relaxed_in": "r²SCAN+rVV10", "before_relaxation": {"source": "a calculated one, made by putting other elements into a structure from the Materials Project or the Crystallography Open Database and relaxing it with the learned potential PET-OMat", "space_group": "P-3m1", "cell": {"a": 4.344, "c": 10.697}, "sites": [["La", "2d", "1/3", "2/3", 0.1574], ["As", "1a", 0, 0, 0], ["Br", "2d", "1/3", "2/3", 0.6712]]}}, "notes_on_the_results": {"notes": ["DFT reaches this structure both by itself and after a learned potential has taken the relaxation's first steps. No distortion of lower symmetry was looked for, except any that an order of spins or orbitals brings, so the crystal may be unstable against one.", "Through its 3 As and 3 Br, La shares edges with 9 La, and corners with 3 La (La–As–La 180°).", "The strongest bonds, judged by their lengths, form layers, and the shortest contact between those is Br–Br at 3.90 Å.", "The formation energy is relative to double hcp La, grey As and solid Br₂.", "The relaxed crystal is itself among the listed phases, one built by analogy with a form of La₂PBr₂.", "No lower state came from starting with parallel spins."]}, "run_times": {"relaxation_and_ground_state": ["r²SCAN+rVV10 single point, 5 runs (5 atoms): from 12 s (243 k-points, light settings) to 20 s (243 k-points, spin-polarised, light settings) on 4 vCPUs (Intel Xeon), summing to 76 s.", "r²SCAN+rVV10 relaxation, 3 runs (5 atoms): from 11 s (72 k-points, 5 steps) to 21 s (144 k-points, 5 steps) on 4 vCPUs (Intel Xeon), summing to 45 s.", "r²SCAN+rVV10 relaxation (5 atoms, 576 k-points, 4 steps): 12 s on 16 vCPUs (Intel Xeon).", "r²SCAN+rVV10 single point with band energies (5 atoms, 324 k-points, bands at 191 k-points): 8 s on 16 vCPUs (Intel Xeon).", "Together these used 13 vCPU-minutes."]}}